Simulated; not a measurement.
{"series": "Core levels after adsorption of AlCl3 on fluorinated SiO₂", "what_changes": "its form and face", "about": "These values are gathered from the members' own records, and the series may have further members that aren't given here. A pair of members is compared in the methods that have both. The methods disagree on it if two put it in opposite orders, each by more than any stated margin, and it's otherwise too close to tell if one is within that margin. Signs are counted likewise. A percentage is null where the mean size is within the margin. Agreement between methods doesn't show that they're right.", "quantities": [{"quantity": "Al 2p3/2 binding energy from the clean face's vacuum level, in eV", "methods_and_checks": ["Plane-wave PAW DFT in VASP 6.6.1, as the difference of total energies with and without a core hole, corrected on a surface for the hole's periodic images. Each functional takes the same structure, which r²SCAN+rVV10 in our DFT code relaxed, mostly from a learned potential's proposal. Each element's binding energies are tied to one measured line, so the functionals' agreement on their size shows little, and it's their changes between members that test them. The runs have a frozen core, and on our test molecules r²SCAN's 2p shifts of Al, Si, P and S were on average 6 to 7% larger than all-electron PySCF's, by up to 0.6 eV, and some metals' were off by as large a share or more. A small shift whose initial- and final-state parts nearly cancel can be off by a larger one. A member with unlike atoms of an element gives the sort that its note names. Unless the quantity names an element, that atom can be of another element from one member to the next, as the one that binds comes first. Outside metals each face has its own zero, its vacuum level, so a change of binding energy between faces includes that of their potentials, and spectra wouldn't show it as it stands. Members can differ in their site and coverage, and their own records have the known errors."], "members": [{"member": "α-cristobalite SiO₂(101) with 4.9 F per nm²", "note": "2p3/2 of Al in AlCl3, bonded to 3 Cl, and to F of the surface; its sort is unchecked against measurements", "r²SCAN": 81.56, "HSE06": 81.54, "PBEsol": 81.26}, {"member": "amorphous SiO₂ with 4.1 F per nm²", "note": "2p3/2 of Al in AlCl3, bonded to 3 Cl, and to O of the surface; its sort is unchecked against measurements", "r²SCAN": 81.01, "HSE06": 80.99, "PBEsol": 80.73}], "agreement": {"margin": 0.1, "all methods": {"on_each_member's_sign": {"agree": 2, "disagree": 0}, "on_each_pair's_order": {"agree": 1, "disagree": 0}}, "HSE06 against r²SCAN": {"on_each_member's_sign": {"agree": 2, "disagree": 0}, "on_each_pair's_order": {"agree": 1, "disagree": 0}, "mean_difference": -0.02, "mean_absolute_difference_as_percent_of_the_mean_size": 0.0, "mean_absolute_difference_in_changes_between_members_as_percent_of_their_mean_size": 0.0}, "PBEsol against r²SCAN": {"on_each_member's_sign": {"agree": 2, "disagree": 0}, "on_each_pair's_order": {"agree": 1, "disagree": 0}, "mean_difference": -0.29, "mean_absolute_difference_as_percent_of_the_mean_size": 0.4, "mean_absolute_difference_in_changes_between_members_as_percent_of_their_mean_size": 3.6}}}, {"quantity": "shift from free AlCl3's Al bonded to 3 Cl, in eV", "methods_and_checks": ["Plane-wave PAW DFT in VASP 6.6.1, as the difference of total energies with and without a core hole, corrected on a surface for the hole's periodic images. Each functional takes the same structure, which r²SCAN+rVV10 in our DFT code relaxed, mostly from a learned potential's proposal. Each element's binding energies are tied to one measured line, so the functionals' agreement on their size shows little, and it's their changes between members that test them. The runs have a frozen core, and on our test molecules r²SCAN's 2p shifts of Al, Si, P and S were on average 6 to 7% larger than all-electron PySCF's, by up to 0.6 eV, and some metals' were off by as large a share or more. A small shift whose initial- and final-state parts nearly cancel can be off by a larger one. A member with unlike atoms of an element gives the sort that its note names. Unless the quantity names an element, that atom can be of another element from one member to the next, as the one that binds comes first. Outside metals each face has its own zero, its vacuum level, so a change of binding energy between faces includes that of their potentials, and spectra wouldn't show it as it stands. Members can differ in their site and coverage, and their own records have the known errors."], "members": [{"member": "α-cristobalite SiO₂(101) with 4.9 F per nm²", "note": "2p3/2 of Al in AlCl3, bonded to 3 Cl, and to F of the surface; counted from free AlCl3's Al bonded to 3 Cl; its sort is unchecked against measurements", "r²SCAN": -1.08, "HSE06": -1.1, "PBEsol": -1.15}, {"member": "amorphous SiO₂ with 4.1 F per nm²", "note": "2p3/2 of Al in AlCl3, bonded to 3 Cl, and to O of the surface; counted from free AlCl3's Al bonded to 3 Cl; its sort is unchecked against measurements", "r²SCAN": -1.63, "HSE06": -1.65, "PBEsol": -1.68}], "agreement": {"margin": 0.1, "all methods": {"on_each_member's_sign": {"agree": 2, "disagree": 0}, "on_each_pair's_order": {"agree": 1, "disagree": 0}}, "HSE06 against r²SCAN": {"on_each_member's_sign": {"agree": 2, "disagree": 0}, "on_each_pair's_order": {"agree": 1, "disagree": 0}, "mean_difference": -0.02, "mean_absolute_difference_as_percent_of_the_mean_size": 1.5, "mean_absolute_difference_in_changes_between_members_as_percent_of_their_mean_size": 0.0}, "PBEsol against r²SCAN": {"on_each_member's_sign": {"agree": 2, "disagree": 0}, "on_each_pair's_order": {"agree": 1, "disagree": 0}, "mean_difference": -0.06, "mean_absolute_difference_as_percent_of_the_mean_size": 4.4, "mean_absolute_difference_in_changes_between_members_as_percent_of_their_mean_size": 3.6}}}, {"quantity": "Cl 2p3/2 binding energy from the clean face's vacuum level, in eV", "methods_and_checks": ["Plane-wave PAW DFT in VASP 6.6.1, as the difference of total energies with and without a core hole, corrected on a surface for the hole's periodic images. Each functional takes the same structure, which r²SCAN+rVV10 in our DFT code relaxed, mostly from a learned potential's proposal. Each element's binding energies are tied to one measured line, so the functionals' agreement on their size shows little, and it's their changes between members that test them. The runs have a frozen core, and on our test molecules r²SCAN's 2p shifts of Al, Si, P and S were on average 6 to 7% larger than all-electron PySCF's, by up to 0.6 eV, and some metals' were off by as large a share or more. A small shift whose initial- and final-state parts nearly cancel can be off by a larger one. A member with unlike atoms of an element gives the sort that its note names. Unless the quantity names an element, that atom can be of another element from one member to the next, as the one that binds comes first. Outside metals each face has its own zero, its vacuum level, so a change of binding energy between faces includes that of their potentials, and spectra wouldn't show it as it stands. Members can differ in their site and coverage, and their own records have the known errors."], "members": [{"member": "α-cristobalite SiO₂(101) with 4.9 F per nm²", "note": "2p3/2 of Cl in AlCl3, bonded to Al; its sort is unchecked against measurements", "r²SCAN": 205.14, "HSE06": 205.13, "PBEsol": 205.12}, {"member": "amorphous SiO₂ with 4.1 F per nm²", "note": "2p3/2 of Cl in AlCl3, bonded to Al; its sort is unchecked against measurements", "r²SCAN": 204.77, "HSE06": 204.76, "PBEsol": 204.75}], "agreement": {"margin": 0.1, "all methods": {"on_each_member's_sign": {"agree": 2, "disagree": 0}, "on_each_pair's_order": {"agree": 1, "disagree": 0}}, "HSE06 against r²SCAN": {"on_each_member's_sign": {"agree": 2, "disagree": 0}, "on_each_pair's_order": {"agree": 1, "disagree": 0}, "mean_difference": -0.01, "mean_absolute_difference_as_percent_of_the_mean_size": 0.0, "mean_absolute_difference_in_changes_between_members_as_percent_of_their_mean_size": 0.0}, "PBEsol against r²SCAN": {"on_each_member's_sign": {"agree": 2, "disagree": 0}, "on_each_pair's_order": {"agree": 1, "disagree": 0}, "mean_difference": -0.02, "mean_absolute_difference_as_percent_of_the_mean_size": 0.0, "mean_absolute_difference_in_changes_between_members_as_percent_of_their_mean_size": 0.0}}}, {"quantity": "shift from free AlCl3's Cl bonded to Al, in eV", "methods_and_checks": ["Plane-wave PAW DFT in VASP 6.6.1, as the difference of total energies with and without a core hole, corrected on a surface for the hole's periodic images. Each functional takes the same structure, which r²SCAN+rVV10 in our DFT code relaxed, mostly from a learned potential's proposal. Each element's binding energies are tied to one measured line, so the functionals' agreement on their size shows little, and it's their changes between members that test them. The runs have a frozen core, and on our test molecules r²SCAN's 2p shifts of Al, Si, P and S were on average 6 to 7% larger than all-electron PySCF's, by up to 0.6 eV, and some metals' were off by as large a share or more. A small shift whose initial- and final-state parts nearly cancel can be off by a larger one. A member with unlike atoms of an element gives the sort that its note names. Unless the quantity names an element, that atom can be of another element from one member to the next, as the one that binds comes first. Outside metals each face has its own zero, its vacuum level, so a change of binding energy between faces includes that of their potentials, and spectra wouldn't show it as it stands. Members can differ in their site and coverage, and their own records have the known errors."], "members": [{"member": "α-cristobalite SiO₂(101) with 4.9 F per nm²", "note": "2p3/2 of Cl in AlCl3, bonded to Al; counted from free AlCl3's Cl bonded to Al; its sort is unchecked against measurements", "r²SCAN": -1.29, "HSE06": -1.29, "PBEsol": -1.32}, {"member": "amorphous SiO₂ with 4.1 F per nm²", "note": "2p3/2 of Cl in AlCl3, bonded to Al; counted from free AlCl3's Cl bonded to Al; its sort is unchecked against measurements", "r²SCAN": -1.66, "HSE06": -1.67, "PBEsol": -1.69}], "agreement": {"margin": 0.1, "all methods": {"on_each_member's_sign": {"agree": 2, "disagree": 0}, "on_each_pair's_order": {"agree": 1, "disagree": 0}}, "HSE06 against r²SCAN": {"on_each_member's_sign": {"agree": 2, "disagree": 0}, "on_each_pair's_order": {"agree": 1, "disagree": 0}, "mean_difference": -0.005, "mean_absolute_difference_as_percent_of_the_mean_size": 0.3, "mean_absolute_difference_in_changes_between_members_as_percent_of_their_mean_size": 2.7}, "PBEsol against r²SCAN": {"on_each_member's_sign": {"agree": 2, "disagree": 0}, "on_each_pair's_order": {"agree": 1, "disagree": 0}, "mean_difference": -0.03, "mean_absolute_difference_as_percent_of_the_mean_size": 2.0, "mean_absolute_difference_in_changes_between_members_as_percent_of_their_mean_size": 0.0}}}]}